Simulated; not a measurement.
{"material": "amorphous Al₀.₉Hf₀.₁O₁.₅₅ on GaN", "family": "amorphous insulators on GaN and silicon carbide", "design": {"channel": "GaN", "host": "Al", "guest": "Hf", "share": 0.1, "nitrogen": 0}, "what": "one periodic stack of amorphous Al₀.₉Hf₀.₁O₁.₅₅ and GaN(0001), with two interfaces", "formula": "Al44Ga120Hf5H18N120O85", "method": "Quenched from the melt with the learned potential PET-MAD, and partly relaxed in r²SCAN with the channel's inner planes held. The barriers use this stack's line-up, HSE06 edges for the channel, and dielectric-dependent PBE0 edges for the vibrating glass. The channel is two mirrored halves, whose backs are capped with hydrogen and face each other across a gap.", "check_against_measurements": {"summary": "Barriers for holes were compared with 18 photoemission values from three groups, mostly of simple oxides on GaN. A change of insulator within one group's values was 0.63 eV off, against 1.03 eV for predicting no change, but among the metal oxides alone it was hardly better than predicting no change. Barriers for electrons failed the same check (1.6 eV off, no better than no change), and oxynitrides, the interface's own dipole and the other properties are unchecked.", "properties": {"barrier for holes": {"bar": "missed, with an error in a change of 0.63 eV, where 0.5 was allowed and predicting no change gives 1.03", "least_change_taken_as_resolved": "0.65 eV"}}, "failed": {"barrier for electrons": "an error in a change of 1.63 eV, against a bar of 0.50 and 1.60 for predicting no change"}}, "known_limit": "Against 12 measured cases on GaN and SiC, ten of this method's conduction edges were within about 0.8 eV, as often high as low. MgO's was about 3 eV too low, and that of an oxide of Al and Ti 1.5 eV too high. So a change in the barrier for electrons between insulators was no better than predicting none.", "caveats": ["By our own rule, a cell is partly crystallised if its cations' strongest Bragg peak is over half a perfect crystal's. Glassy ones have 0.15 to 0.4 of it, and some lie between.", "The hybrid's gaps of these glasses can miss those of real films by about 2 eV either way. Silica's is 9.9 eV against a measured 8.9 (Afanas'ev and Stesmans, 2000), and MgO's barriers on GaN are 2.3 eV for holes and 0.1 for electrons, against a measured 1.2 and 2.8 (Supardan and colleagues, 2019)."], "against_photoemission": "This very pair wasn't compared. In the check's Al₂O₃ on GaN, the insulator's conduction edge over the channel's valence edge is 0.13 eV above the median of 3 series of measurements (whose values span 0.8 eV), and the barrier for holes is within 0.1 eV of the median of 2 series of measurements (whose values span 0.8 eV). This design may miss by another amount.", "quench_ps": 13.8, "partly_crystallised": false, "strongest_bragg_peak_of_the_cations": 0.186, "barriers_ev": {"electrons": 2.448, "holes": 1.504}, "r2scan_gap_at_one_k_point_ev": 2.135, "largest_force_left_ev_angstrom": 0.264, "structure_from_learned_potential": {"lattice_angstrom": [[9.567, 5.524, 0.0], [-9.567, 5.524, 0.0], [0.0, 0.0, 45.2]], "sites_fractional": [["Ga", 0.0063, 0.5103, 0.6189], ["Ga", 0.1757, 0.8429, 0.621], ["Ga", 0.004, 0.0017, 0.6188], ["Ga", 0.1702, 0.3378, 0.6196], ["Ga", 0.3339, 0.6705, 0.6247], ["Ga", 0.3399, 0.1735, 0.6215], ["Ga", 0.5057, 0.5051, 0.6189], ["Ga", 0.6687, 0.8328, 0.6184], ["Ga", 0.5035, 0.0083, 0.6226], ["Ga", 0.6759, 0.3347, 0.6212], ["Ga", 0.8355, 0.6676, 0.6215], ["Ga", 0.8338, 0.1635, 0.6179], ["N", 0.1746, 0.6759, 0.6066], ["N", 0.3387, 0.0082, 0.6061], ["N", 0.1697, 0.1703, 0.6066], ["N", 0.3374, 0.5065, 0.6067], ["N", 0.5009, 0.8366, 0.6088], ["N", 0.5097, 0.3385, 0.6072], ["N", 0.6714, 0.6682, 0.6056], ["N", 0.8368, 0.999, 0.6051], ["N", 0.6701, 0.1684, 0.6059], ["N", 0.8369, 0.5032, 0.6059], ["N", 0.0032, 0.8338, 0.6072], ["N", 0.0016, 0.3366, 0.6073], ["Ga", 0.1688, 0.6687, 0.5635], ["Ga", 0.3342, 0.0012, 0.5634], ["Ga", 0.1676, 0.1672, 0.5632], ["Ga", 0.3341, 0.502, 0.5635], ["Ga", 0.4988, 0.8335, 0.5643], ["Ga", 0.5015, 0.3336, 0.5636], ["Ga", 0.6677, 0.6665, 0.5627], ["Ga", 0.8338, 0.9996, 0.5623], ["Ga", 0.666, 0.1666, 0.563], ["Ga", 0.8332, 0.5002, 0.5631], ["Ga", 0.0004, 0.8325, 0.5635], ["Ga", 0.0004, 0.334, 0.5632], ["N", 0.0, 0.5, 0.5491], ["N", 0.1667, 0.8333, 0.5491], ["N", 0.0, 0.0, 0.5491], ["N", 0.1667, 0.3333, 0.5491], ["N", 0.3333, 0.6667, 0.5491], ["N", 0.3333, 0.1667, 0.5491], ["N", 0.5, 0.5, 0.5491], ["N", 0.6667, 0.8333, 0.5491], ["N", 0.5, 0.0, 0.5491], ["N", 0.6667, 0.3333, 0.5491], ["N", 0.8333, 0.6667, 0.5491], ["N", 0.8333, 0.1667, 0.5491], ["Ga", 0.0, 0.5, 0.5058], ["Ga", 0.1667, 0.8333, 0.5058], ["Ga", 0.0, 0.0, 0.5058], ["Ga", 0.1667, 0.3333, 0.5058], ["Ga", 0.3333, 0.6667, 0.5058], ["Ga", 0.3333, 0.1667, 0.5058], ["Ga", 0.5, 0.5, 0.5058], ["Ga", 0.6667, 0.8333, 0.5058], ["Ga", 0.5, 0.0, 0.5058], ["Ga", 0.6667, 0.3333, 0.5058], ["Ga", 0.8333, 0.6667, 0.5058], ["Ga", 0.8333, 0.1667, 0.5058], ["N", 0.1667, 0.6667, 0.4917], ["N", 0.3333, 1.0, 0.4917], ["N", 0.1667, 0.1667, 0.4917], ["N", 0.3333, 0.5, 0.4917], ["N", 0.5, 0.8333, 0.4917], ["N", 0.5, 0.3333, 0.4917], ["N", 0.6667, 0.6667, 0.4917], ["N", 0.8333, 1.0, 0.4917], ["N", 0.6667, 0.1667, 0.4917], ["N", 0.8333, 0.5, 0.4917], ["N", 0.0, 0.8333, 0.4917], ["N", 1.0, 0.3333, 0.4917], ["Ga", 0.1667, 0.6667, 0.4484], ["Ga", 0.3333, 1.0, 0.4484], ["Ga", 0.1667, 0.1667, 0.4484], ["Ga", 0.3333, 0.5, 0.4484], ["Ga", 0.5, 0.8333, 0.4484], ["Ga", 0.5, 0.3333, 0.4484], ["Ga", 0.6667, 0.6667, 0.4484], ["Ga", 0.8333, 1.0, 0.4484], ["Ga", 0.6667, 0.1667, 0.4484], ["Ga", 0.8333, 0.5, 0.4484], ["Ga", 0.0, 0.8333, 0.4484], ["Ga", 1.0, 0.3333, 0.4484], ["N", 0.0, 0.5, 0.4342], ["N", 0.1667, 0.8333, 0.4342], ["N", 0.0, 0.0, 0.4342], ["N", 0.1667, 0.3333, 0.4342], ["N", 0.3333, 0.6667, 0.4342], ["N", 0.3333, 0.1667, 0.4342], ["N", 0.5, 0.5, 0.4342], ["N", 0.6667, 0.8333, 0.4342], ["N", 0.5, 0.0, 0.4342], ["N", 0.6667, 0.3333, 0.4342], ["N", 0.8333, 0.6667, 0.4342], ["N", 0.8333, 0.1667, 0.4342], ["Ga", 0.0, 0.5, 0.3909], ["Ga", 0.1667, 0.8333, 0.3909], ["Ga", 0.0, 0.0, 0.3909], ["Ga", 0.1667, 0.3333, 0.3909], ["Ga", 0.3333, 0.6667, 0.3909], ["Ga", 0.3333, 0.1667, 0.3909], ["Ga", 0.5, 0.5, 0.3909], ["Ga", 0.6667, 0.8333, 0.3909], ["Ga", 0.5, 0.0, 0.3909], ["Ga", 0.6667, 0.3333, 0.3909], ["Ga", 0.8333, 0.6667, 0.3909], ["Ga", 0.8333, 0.1667, 0.3909], ["N", 0.1667, 0.6667, 0.3767], ["N", 0.3333, 1.0, 0.3767], ["N", 0.1667, 0.1667, 0.3767], ["N", 0.3333, 0.5, 0.3767], ["N", 0.5, 0.8333, 0.3767], ["N", 0.5, 0.3333, 0.3767], ["N", 0.6667, 0.6667, 0.3767], ["N", 0.8333, 1.0, 0.3767], ["N", 0.6667, 0.1667, 0.3767], ["N", 0.8333, 0.5, 0.3767], ["N", 0.0, 0.8333, 0.3767], ["N", 1.0, 0.3333, 0.3767], ["H", 0.3333, 1.0, 0.3542], ["H", 0.1667, 0.1667, 0.3542], ["H", 0.3333, 0.5, 0.3542], ["H", 0.5, 0.8333, 0.3542], ["H", 0.6667, 0.6667, 0.3542], ["H", 0.6667, 0.1667, 0.3542], ["H", 0.8333, 0.5, 0.3542], ["H", 0.0, 0.8333, 0.3542], ["H", 1.0, 0.3333, 0.3542], ["Ga", 0.0004, 0.4966, 0.003], ["Ga", 0.1656, 0.8305, 0.0015], ["Ga", 0.0019, 0.9953, 0.0008], ["Ga", 0.1766, 0.3316, 0.9991], ["Ga", 0.336, 0.6691, 0.0006], ["Ga", 0.3428, 0.1653, 0.9959], ["Ga", 0.5068, 0.4991, 0.9987], ["Ga", 0.6624, 0.8274, 0.9994], ["Ga", 0.5068, 0.0015, 0.0018], ["Ga", 0.6751, 0.335, 0.0004], ["Ga", 0.8344, 0.6637, 0.0013], ["Ga", 0.839, 0.1622, 0.9982], ["N", 0.1688, 0.6656, 0.0153], ["N", 0.3355, 0.9987, 0.0129], ["N", 0.1729, 0.1608, 0.0129], ["N", 0.3408, 0.5035, 0.0132], ["N", 0.5016, 0.8331, 0.0151], ["N", 0.5032, 0.3299, 0.0134], ["N", 0.6685, 0.6659, 0.0142], ["N", 0.8325, 0.9944, 0.0132], ["N", 0.6758, 0.1683, 0.014], ["N", 0.8364, 0.5008, 0.0161], ["N", 0.0, 0.8304, 0.0153], ["N", 0.0058, 0.3284, 0.0135], ["Ga", 0.1674, 0.6668, 0.0581], ["Ga", 0.3336, 0.0009, 0.057], ["Ga", 0.1683, 0.1659, 0.0566], ["Ga", 0.3347, 0.5006, 0.0569], ["Ga", 0.5003, 0.833, 0.0579], ["Ga", 0.4999, 0.3325, 0.0567], ["Ga", 0.6664, 0.6665, 0.0573], ["Ga", 0.8328, 0.9993, 0.057], ["Ga", 0.6687, 0.1676, 0.0573], ["Ga", 0.8333, 0.5002, 0.0584], ["Ga", 0.9997, 0.8329, 0.058], ["Ga", 0.0008, 0.3317, 0.0571], ["N", 0.0, 0.5, 0.0716], ["N", 0.1667, 0.8333, 0.0716], ["N", 0.0, 0.0, 0.0716], ["N", 0.1667, 0.3333, 0.0716], ["N", 0.3333, 0.6667, 0.0716], ["N", 0.3333, 0.1667, 0.0716], ["N", 0.5, 0.5, 0.0716], ["N", 0.6667, 0.8333, 0.0716], ["N", 0.5, 0.0, 0.0716], ["N", 0.6667, 0.3333, 0.0716], ["N", 0.8333, 0.6667, 0.0716], ["N", 0.8333, 0.1667, 0.0716], ["Ga", 0.0, 0.5, 0.1149], ["Ga", 0.1667, 0.8333, 0.1149], ["Ga", 0.0, 0.0, 0.1149], ["Ga", 0.1667, 0.3333, 0.1149], ["Ga", 0.3333, 0.6667, 0.1149], ["Ga", 0.3333, 0.1667, 0.1149], ["Ga", 0.5, 0.5, 0.1149], ["Ga", 0.6667, 0.8333, 0.1149], ["Ga", 0.5, 0.0, 0.1149], ["Ga", 0.6667, 0.3333, 0.1149], ["Ga", 0.8333, 0.6667, 0.1149], ["Ga", 0.8333, 0.1667, 0.1149], ["N", 0.1667, 0.6667, 0.1291], ["N", 0.3333, 1.0, 0.1291], ["N", 0.1667, 0.1667, 0.1291], ["N", 0.3333, 0.5, 0.1291], ["N", 0.5, 0.8333, 0.1291], ["N", 0.5, 0.3333, 0.1291], ["N", 0.6667, 0.6667, 0.1291], ["N", 0.8333, 1.0, 0.1291], ["N", 0.6667, 0.1667, 0.1291], ["N", 0.8333, 0.5, 0.1291], ["N", 0.0, 0.8333, 0.1291], ["N", 1.0, 0.3333, 0.1291], ["Ga", 0.1667, 0.6667, 0.1724], ["Ga", 0.3333, 1.0, 0.1724], ["Ga", 0.1667, 0.1667, 0.1724], ["Ga", 0.3333, 0.5, 0.1724], ["Ga", 0.5, 0.8333, 0.1724], ["Ga", 0.5, 0.3333, 0.1724], ["Ga", 0.6667, 0.6667, 0.1724], ["Ga", 0.8333, 1.0, 0.1724], ["Ga", 0.6667, 0.1667, 0.1724], ["Ga", 0.8333, 0.5, 0.1724], ["Ga", 0.0, 0.8333, 0.1724], ["Ga", 1.0, 0.3333, 0.1724], ["N", 0.0, 0.5, 0.1865], ["N", 0.1667, 0.8333, 0.1865], ["N", 0.0, 0.0, 0.1865], ["N", 0.1667, 0.3333, 0.1865], ["N", 0.3333, 0.6667, 0.1865], ["N", 0.3333, 0.1667, 0.1865], ["N", 0.5, 0.5, 0.1865], ["N", 0.6667, 0.8333, 0.1865], ["N", 0.5, 0.0, 0.1865], ["N", 0.6667, 0.3333, 0.1865], ["N", 0.8333, 0.6667, 0.1865], ["N", 0.8333, 0.1667, 0.1865], ["Ga", 0.0, 0.5, 0.2298], ["Ga", 0.1667, 0.8333, 0.2298], ["Ga", 0.0, 0.0, 0.2298], ["Ga", 0.1667, 0.3333, 0.2298], ["Ga", 0.3333, 0.6667, 0.2298], ["Ga", 0.3333, 0.1667, 0.2298], ["Ga", 0.5, 0.5, 0.2298], ["Ga", 0.6667, 0.8333, 0.2298], ["Ga", 0.5, 0.0, 0.2298], ["Ga", 0.6667, 0.3333, 0.2298], ["Ga", 0.8333, 0.6667, 0.2298], ["Ga", 0.8333, 0.1667, 0.2298], ["N", 0.1667, 0.6667, 0.244], ["N", 0.3333, 1.0, 0.244], ["N", 0.1667, 0.1667, 0.244], ["N", 0.3333, 0.5, 0.244], ["N", 0.5, 0.8333, 0.244], ["N", 0.5, 0.3333, 0.244], ["N", 0.6667, 0.6667, 0.244], ["N", 0.8333, 1.0, 0.244], ["N", 0.6667, 0.1667, 0.244], ["N", 0.8333, 0.5, 0.244], ["N", 0.0, 0.8333, 0.244], ["N", 1.0, 0.3333, 0.244], ["H", 0.3333, 1.0, 0.2666], ["H", 0.1667, 0.1667, 0.2666], ["H", 0.3333, 0.5, 0.2666], ["H", 0.5, 0.8333, 0.2666], ["H", 0.6667, 0.6667, 0.2666], ["H", 0.6667, 0.1667, 0.2666], ["H", 0.8333, 0.5, 0.2666], ["H", 0.0, 0.8333, 0.2666], ["H", 1.0, 0.3333, 0.2666], ["Al", 0.3677, 0.6486, 0.783], ["O", 0.2157, 0.0465, 0.7056], ["O", 0.0575, 0.3907, 0.9197], ["O", 0.6094, 0.8025, 0.9594], ["Al", 0.8258, 0.9665, 0.7493], ["Al", 0.5223, 0.8122, 0.8692], ["Al", 0.6222, 0.1504, 0.8751], ["O", 0.739, 0.3445, 0.6613], ["O", 0.4271, 0.5546, 0.7584], ["Al", 0.3425, 0.2054, 0.7242], ["O", 0.8104, 0.968, 0.7117], ["O", 0.4869, 0.2126, 0.811], ["O", 0.7379, 0.188, 0.7179], ["O", 0.3464, 0.8715, 0.7082], ["O", 0.9621, 0.334, 0.815], ["Hf", 0.6693, 0.4522, 0.8775], ["O", 0.2226, 0.5282, 0.713], ["Al", 0.0966, 0.1813, 0.7659], ["Al", 0.8274, 0.9793, 0.6748], ["Al", 0.9832, 0.8107, 0.9436], ["O", 0.8459, 0.6261, 0.8621], ["O", 0.2111, 0.9013, 0.7611], ["O", 0.5779, 0.9912, 0.8565], ["O", 0.5196, 0.7816, 0.9083], ["O", 0.7055, 0.1776, 0.8052], ["O", 0.8176, 0.7609, 0.8175], ["O", 0.3983, 0.935, 0.9153], ["O", 0.9783, 0.9588, 0.9597], ["O", 0.3461, 0.2154, 0.661], ["Al", 0.9101, 0.0427, 0.9364], ["O", 0.8489, 0.4967, 0.9114], ["O", 0.1915, 0.3665, 0.6608], ["O", 0.3481, 0.7305, 0.7513], ["O", 0.7407, 0.3219, 0.8595], ["Al", 0.2018, 0.8979, 0.801], ["O", 0.5125, 0.7156, 0.7062], ["O", 0.8526, 0.5215, 0.7151], ["O", 0.687, 0.648, 0.7155], ["O", 0.0376, 0.5455, 0.857], ["O", 0.9752, 0.7922, 0.9053], ["Al", 0.5995, 0.1668, 0.7397], ["O", 0.5218, 0.4204, 0.85], ["O", 0.871, 0.6498, 0.7625], ["O", 0.1242, 0.7998, 0.9608], ["O", 0.4662, 0.1542, 0.7159], ["Al", 0.8606, 0.1557, 0.8016], ["O", 0.9676, 0.4195, 0.7572], ["O", 0.5273, 0.0066, 0.9614], ["O", 0.1463, 0.6793, 0.9102], ["O", 0.831, 0.6648, 0.9596], ["Al", 0.932, 0.2709, 0.7314], ["O", 0.2322, 0.3259, 0.9616], ["O", 0.4992, 0.5178, 0.661], ["O", 0.3419, 0.7379, 0.8627], ["Al", 0.4732, 0.8462, 0.9409], ["O", 0.2972, 0.652, 0.6651], ["O", 0.064, 0.7308, 0.8097], ["O", 0.4645, 0.1581, 0.8745], ["O", 0.0221, 0.5401, 0.6598], ["O", 0.9563, 0.991, 0.8584], ["Al", 0.0796, 0.9275, 0.6813], ["O", 0.5052, 0.0506, 0.6613], ["Hf", 0.5479, 0.9773, 0.8096], ["Al", 0.3662, 0.0153, 0.6851], ["O", 0.3212, 0.7061, 0.9598], ["Al", 0.3437, 0.3636, 0.6737], ["Al", 0.422, 0.3435, 0.9362], ["Al", 0.9223, 0.3676, 0.8511], ["O", 0.7237, 0.3631, 0.961], ["Al", 0.1269, 0.4739, 0.6789], ["O", 0.7408, 0.9805, 0.8105], ["O", 0.2065, 0.0392, 0.8184], ["O", 0.1852, 0.2122, 0.854], ["Al", 0.8529, 0.6771, 0.7251], ["Hf", 0.8304, 0.7955, 0.8737], ["O", 0.359, 0.3647, 0.7126], ["Al", 0.5774, 0.6826, 0.7399], ["Al", 0.1201, 0.9671, 0.7407], ["O", 0.6959, 0.8194, 0.659], ["O", 0.2133, 0.5939, 0.805], ["O", 0.6837, 0.6292, 0.9062], ["Hf", 0.3798, 0.2212, 0.8451], ["O", 0.6943, 0.8072, 0.7648], ["O", 0.8042, 0.4747, 0.8017], ["O", 0.6669, 0.1747, 0.9136], ["Al", 0.6861, 0.8027, 0.8118], ["Al", 0.3541, 0.8875, 0.7477], ["O", 0.0878, 0.2555, 0.7297], ["O", 0.5148, 0.0171, 0.7629], ["Al", 0.1859, 0.6948, 0.8361], ["Al", 0.3494, 0.7081, 0.7045], ["Al", 0.7098, 0.5031, 0.9399], ["O", 0.5075, 0.765, 0.8057], ["O", 0.826, 0.6414, 0.6621], ["Al", 0.647, 0.7488, 0.925], ["O", 0.1551, 0.8066, 0.8634], ["Al", 0.2785, 0.8164, 0.889], ["Al", 0.1721, 0.3285, 0.9258], ["O", 0.9852, 0.9888, 0.661], ["O", 0.9574, 0.34, 0.6934], ["Al", 0.0037, 0.6556, 0.8846], ["O", 0.5739, 0.3647, 0.9161], ["O", 0.8641, 0.1567, 0.9566], ["O", 0.0514, 0.1513, 0.9137], ["O", 0.3987, 0.1791, 0.954], ["Al", 0.0297, 0.1627, 0.8758], ["O", 0.1987, 0.9016, 0.6607], ["O", 0.0182, 0.137, 0.8024], ["O", 0.6656, 0.3228, 0.7596], ["Al", 0.0772, 0.0713, 0.8294], ["Al", 0.8843, 0.6591, 0.8035], ["Al", 0.613, 0.6699, 0.6819], ["O", 0.3374, 0.8737, 0.8127], ["Al", 0.8387, 0.4725, 0.7571], ["Al", 0.0804, 0.4403, 0.7886], ["O", 0.6488, 0.7755, 0.8547], ["Al", 0.8629, 0.5139, 0.6763], ["O", 0.2449, 0.1588, 0.7563], ["O", 0.8044, 0.1128, 0.6582], ["Hf", 0.8698, 0.3411, 0.9322], ["Al", 0.7798, 0.2291, 0.6808], ["Al", 0.2593, 0.4212, 0.7373], ["O", 0.3264, 0.3655, 0.9088], ["O", 0.8629, 0.1377, 0.7614], ["Al", 0.1492, 0.6582, 0.9474], ["O", 0.8015, 0.9015, 0.9128], ["O", 0.01, 0.5054, 0.9626], ["O", 0.5452, 0.4899, 0.959], ["O", 0.9906, 0.9875, 0.7572], ["O", 0.9202, 0.229, 0.8698], ["O", 0.1865, 0.3768, 0.7747], ["Al", 0.6589, 0.3061, 0.8], ["O", 0.9999, 0.8282, 0.7131], ["Al", 0.4999, 0.1094, 0.9335]]}, "structure_after_r2scan": {"lattice_angstrom": [[9.567, 5.524, 0.0], [-9.567, 5.524, 0.0], [0.0, 0.0, 45.2]], "sites_fractional": [["Ga", 0.0062, 0.51, 0.6199], ["Ga", 0.1728, 0.8437, 0.6209], ["Ga", 0.9995, 0.0022, 0.6202], ["Ga", 0.1652, 0.339, 0.6195], ["Ga", 0.334, 0.6761, 0.6234], ["Ga", 0.3359, 0.1756, 0.6221], ["Ga", 0.5025, 0.5081, 0.6202], ["Ga", 0.6654, 0.8331, 0.6188], ["Ga", 0.5014, 0.01, 0.6237], ["Ga", 0.6729, 0.3406, 0.6211], ["Ga", 0.8435, 0.672, 0.6236], ["Ga", 0.8289, 0.1656, 0.6195], ["N", 0.1711, 0.6767, 0.6064], ["N", 0.3387, 0.0107, 0.6071], ["N", 0.166, 0.1709, 0.6071], ["N", 0.3342, 0.5074, 0.6068], ["N", 0.5021, 0.8425, 0.6077], ["N", 0.5051, 0.3412, 0.6076], ["N", 0.6734, 0.6689, 0.6072], ["N", 0.8335, 0.0017, 0.6059], ["N", 0.6661, 0.1714, 0.6066], ["N", 0.8376, 0.5063, 0.6066], ["N", 0.0031, 0.8383, 0.6067], ["N", 0.9971, 0.3355, 0.6071], ["Ga", 0.168, 0.6686, 0.5635], ["Ga", 0.3347, 0.0016, 0.5639], ["Ga", 0.1668, 0.1668, 0.5636], ["Ga", 0.3337, 0.5018, 0.5636], ["Ga", 0.4994, 0.8349, 0.5641], ["Ga", 0.5009, 0.3342, 0.5639], ["Ga", 0.6684, 0.6664, 0.5636], ["Ga", 0.8336, 0.0002, 0.5629], ["Ga", 0.6655, 0.1667, 0.5635], ["Ga", 0.8337, 0.5011, 0.5636], ["Ga", 0.0001, 0.8331, 0.5636], ["Ga", 0.9994, 0.3336, 0.5633], ["N", 0.0, 0.5, 0.5491], ["N", 0.1667, 0.8333, 0.5491], ["N", 0.0, 0.0, 0.5491], ["N", 0.1667, 0.3333, 0.5491], ["N", 0.3333, 0.6667, 0.5491], ["N", 0.3333, 0.1667, 0.5491], ["N", 0.5, 0.5, 0.5491], ["N", 0.6667, 0.8333, 0.5491], ["N", 0.5, 0.0, 0.5491], ["N", 0.6667, 0.3333, 0.5491], ["N", 0.8333, 0.6667, 0.5491], ["N", 0.8333, 0.1667, 0.5491], ["Ga", 0.0, 0.5, 0.5058], ["Ga", 0.1667, 0.8333, 0.5058], ["Ga", 0.0, 0.0, 0.5058], ["Ga", 0.1667, 0.3333, 0.5058], ["Ga", 0.3333, 0.6667, 0.5058], ["Ga", 0.3333, 0.1667, 0.5058], ["Ga", 0.5, 0.5, 0.5058], ["Ga", 0.6667, 0.8333, 0.5058], ["Ga", 0.5, 0.0, 0.5058], ["Ga", 0.6667, 0.3333, 0.5058], ["Ga", 0.8333, 0.6667, 0.5058], ["Ga", 0.8333, 0.1667, 0.5058], ["N", 0.1667, 0.6667, 0.4917], ["N", 0.3333, 1.0, 0.4917], ["N", 0.1667, 0.1667, 0.4917], ["N", 0.3333, 0.5, 0.4917], ["N", 0.5, 0.8333, 0.4917], ["N", 0.5, 0.3333, 0.4917], ["N", 0.6667, 0.6667, 0.4917], ["N", 0.8333, 1.0, 0.4917], ["N", 0.6667, 0.1667, 0.4917], ["N", 0.8333, 0.5, 0.4917], ["N", 0.0, 0.8333, 0.4917], ["N", 1.0, 0.3333, 0.4917], ["Ga", 0.1667, 0.6667, 0.4484], ["Ga", 0.3333, 1.0, 0.4484], ["Ga", 0.1667, 0.1667, 0.4484], ["Ga", 0.3333, 0.5, 0.4484], ["Ga", 0.5, 0.8333, 0.4484], ["Ga", 0.5, 0.3333, 0.4484], ["Ga", 0.6667, 0.6667, 0.4484], ["Ga", 0.8333, 1.0, 0.4484], ["Ga", 0.6667, 0.1667, 0.4484], ["Ga", 0.8333, 0.5, 0.4484], ["Ga", 0.0, 0.8333, 0.4484], ["Ga", 1.0, 0.3333, 0.4484], ["N", 0.0, 0.5, 0.4342], ["N", 0.1667, 0.8333, 0.4342], ["N", 0.0, 0.0, 0.4342], ["N", 0.1667, 0.3333, 0.4342], ["N", 0.3333, 0.6667, 0.4342], ["N", 0.3333, 0.1667, 0.4342], ["N", 0.5, 0.5, 0.4342], ["N", 0.6667, 0.8333, 0.4342], ["N", 0.5, 0.0, 0.4342], ["N", 0.6667, 0.3333, 0.4342], ["N", 0.8333, 0.6667, 0.4342], ["N", 0.8333, 0.1667, 0.4342], ["Ga", 0.0, 0.5, 0.3909], ["Ga", 0.1667, 0.8333, 0.3909], ["Ga", 0.0, 0.0, 0.3909], ["Ga", 0.1667, 0.3333, 0.3909], ["Ga", 0.3333, 0.6667, 0.3909], ["Ga", 0.3333, 0.1667, 0.3909], ["Ga", 0.5, 0.5, 0.3909], ["Ga", 0.6667, 0.8333, 0.3909], ["Ga", 0.5, 0.0, 0.3909], ["Ga", 0.6667, 0.3333, 0.3909], ["Ga", 0.8333, 0.6667, 0.3909], ["Ga", 0.8333, 0.1667, 0.3909], ["N", 0.1667, 0.6667, 0.3767], ["N", 0.3333, 1.0, 0.3767], ["N", 0.1667, 0.1667, 0.3767], ["N", 0.3333, 0.5, 0.3767], ["N", 0.5, 0.8333, 0.3767], ["N", 0.5, 0.3333, 0.3767], ["N", 0.6667, 0.6667, 0.3767], ["N", 0.8333, 1.0, 0.3767], ["N", 0.6667, 0.1667, 0.3767], ["N", 0.8333, 0.5, 0.3767], ["N", 0.0, 0.8333, 0.3767], ["N", 1.0, 0.3333, 0.3767], ["H", 0.3333, 1.0, 0.3542], ["H", 0.1667, 0.1667, 0.3542], ["H", 0.3333, 0.5, 0.3542], ["H", 0.5, 0.8333, 0.3542], ["H", 0.6667, 0.6667, 0.3542], ["H", 0.6667, 0.1667, 0.3542], ["H", 0.8333, 0.5, 0.3542], ["H", 0.0, 0.8333, 0.3542], ["H", 1.0, 0.3333, 0.3542], ["Ga", 0.9955, 0.4954, 0.0015], ["Ga", 0.1606, 0.8294, 0.9992], ["Ga", 0.995, 0.9904, 0.0001], ["Ga", 0.1744, 0.3281, 0.9991], ["Ga", 0.3275, 0.6634, 0.9998], ["Ga", 0.3377, 0.1611, 0.9965], ["Ga", 0.5037, 0.4966, 0.9991], ["Ga", 0.6558, 0.8239, 0.9986], ["Ga", 0.5007, 0.9969, 0.0022], ["Ga", 0.6705, 0.3302, 0.0001], ["Ga", 0.8311, 0.6619, 0.0008], ["Ga", 0.8349, 0.1621, 0.9979], ["N", 0.163, 0.6635, 0.0144], ["N", 0.3315, 0.996, 0.0134], ["N", 0.1672, 0.1566, 0.0128], ["N", 0.3369, 0.5004, 0.0131], ["N", 0.4945, 0.8273, 0.0148], ["N", 0.4999, 0.3268, 0.0136], ["N", 0.6654, 0.6647, 0.0139], ["N", 0.8269, 0.9931, 0.0127], ["N", 0.6711, 0.1643, 0.0139], ["N", 0.8314, 0.4973, 0.0155], ["N", 0.9947, 0.8277, 0.0153], ["N", 0.0034, 0.3276, 0.0128], ["Ga", 0.1665, 0.6669, 0.0573], ["Ga", 0.3323, 0.0, 0.0568], ["Ga", 0.1673, 0.1649, 0.0565], ["Ga", 0.3342, 0.5005, 0.0568], ["Ga", 0.4993, 0.8321, 0.0576], ["Ga", 0.4996, 0.332, 0.0568], ["Ga", 0.6666, 0.6667, 0.0571], ["Ga", 0.832, 0.999, 0.0566], ["Ga", 0.6681, 0.1671, 0.0573], ["Ga", 0.8329, 0.5001, 0.058], ["Ga", 0.9993, 0.8326, 0.0577], ["Ga", 0.0006, 0.3321, 0.0567], ["N", 0.0, 0.5, 0.0716], ["N", 0.1667, 0.8333, 0.0716], ["N", 0.0, 0.0, 0.0716], ["N", 0.1667, 0.3333, 0.0716], ["N", 0.3333, 0.6667, 0.0716], ["N", 0.3333, 0.1667, 0.0716], ["N", 0.5, 0.5, 0.0716], ["N", 0.6667, 0.8333, 0.0716], ["N", 0.5, 0.0, 0.0716], ["N", 0.6667, 0.3333, 0.0716], ["N", 0.8333, 0.6667, 0.0716], ["N", 0.8333, 0.1667, 0.0716], ["Ga", 0.0, 0.5, 0.1149], ["Ga", 0.1667, 0.8333, 0.1149], ["Ga", 0.0, 0.0, 0.1149], ["Ga", 0.1667, 0.3333, 0.1149], ["Ga", 0.3333, 0.6667, 0.1149], ["Ga", 0.3333, 0.1667, 0.1149], ["Ga", 0.5, 0.5, 0.1149], ["Ga", 0.6667, 0.8333, 0.1149], ["Ga", 0.5, 0.0, 0.1149], ["Ga", 0.6667, 0.3333, 0.1149], ["Ga", 0.8333, 0.6667, 0.1149], ["Ga", 0.8333, 0.1667, 0.1149], ["N", 0.1667, 0.6667, 0.1291], ["N", 0.3333, 1.0, 0.1291], ["N", 0.1667, 0.1667, 0.1291], ["N", 0.3333, 0.5, 0.1291], ["N", 0.5, 0.8333, 0.1291], ["N", 0.5, 0.3333, 0.1291], ["N", 0.6667, 0.6667, 0.1291], ["N", 0.8333, 1.0, 0.1291], ["N", 0.6667, 0.1667, 0.1291], ["N", 0.8333, 0.5, 0.1291], ["N", 0.0, 0.8333, 0.1291], ["N", 1.0, 0.3333, 0.1291], ["Ga", 0.1667, 0.6667, 0.1724], ["Ga", 0.3333, 1.0, 0.1724], ["Ga", 0.1667, 0.1667, 0.1724], ["Ga", 0.3333, 0.5, 0.1724], ["Ga", 0.5, 0.8333, 0.1724], ["Ga", 0.5, 0.3333, 0.1724], ["Ga", 0.6667, 0.6667, 0.1724], ["Ga", 0.8333, 1.0, 0.1724], ["Ga", 0.6667, 0.1667, 0.1724], ["Ga", 0.8333, 0.5, 0.1724], ["Ga", 0.0, 0.8333, 0.1724], ["Ga", 1.0, 0.3333, 0.1724], ["N", 0.0, 0.5, 0.1865], ["N", 0.1667, 0.8333, 0.1865], ["N", 0.0, 0.0, 0.1865], ["N", 0.1667, 0.3333, 0.1865], ["N", 0.3333, 0.6667, 0.1865], ["N", 0.3333, 0.1667, 0.1865], ["N", 0.5, 0.5, 0.1865], ["N", 0.6667, 0.8333, 0.1865], ["N", 0.5, 0.0, 0.1865], ["N", 0.6667, 0.3333, 0.1865], ["N", 0.8333, 0.6667, 0.1865], ["N", 0.8333, 0.1667, 0.1865], ["Ga", 0.0, 0.5, 0.2298], ["Ga", 0.1667, 0.8333, 0.2298], ["Ga", 0.0, 0.0, 0.2298], ["Ga", 0.1667, 0.3333, 0.2298], ["Ga", 0.3333, 0.6667, 0.2298], ["Ga", 0.3333, 0.1667, 0.2298], ["Ga", 0.5, 0.5, 0.2298], ["Ga", 0.6667, 0.8333, 0.2298], ["Ga", 0.5, 0.0, 0.2298], ["Ga", 0.6667, 0.3333, 0.2298], ["Ga", 0.8333, 0.6667, 0.2298], ["Ga", 0.8333, 0.1667, 0.2298], ["N", 0.1667, 0.6667, 0.244], ["N", 0.3333, 1.0, 0.244], ["N", 0.1667, 0.1667, 0.244], ["N", 0.3333, 0.5, 0.244], ["N", 0.5, 0.8333, 0.244], ["N", 0.5, 0.3333, 0.244], ["N", 0.6667, 0.6667, 0.244], ["N", 0.8333, 1.0, 0.244], ["N", 0.6667, 0.1667, 0.244], ["N", 0.8333, 0.5, 0.244], ["N", 0.0, 0.8333, 0.244], ["N", 1.0, 0.3333, 0.244], ["H", 0.3333, 1.0, 0.2666], ["H", 0.1667, 0.1667, 0.2666], ["H", 0.3333, 0.5, 0.2666], ["H", 0.5, 0.8333, 0.2666], ["H", 0.6667, 0.6667, 0.2666], ["H", 0.6667, 0.1667, 0.2666], ["H", 0.8333, 0.5, 0.2666], ["H", 0.0, 0.8333, 0.2666], ["H", 1.0, 0.3333, 0.2666], ["Al", 0.3272, 0.6477, 0.7846], ["O", 0.1769, 0.0311, 0.7044], ["O", 0.0865, 0.4183, 0.9228], ["O", 0.5938, 0.7942, 0.959], ["Al", 0.785, 0.9577, 0.7487], ["Al", 0.4906, 0.8118, 0.8691], ["Al", 0.5815, 0.1471, 0.8763], ["O", 0.7185, 0.3485, 0.6614], ["O", 0.3869, 0.5508, 0.7599], ["Al", 0.2973, 0.1949, 0.723], ["O", 0.7694, 0.9605, 0.7113], ["O", 0.4558, 0.1745, 0.8175], ["O", 0.6879, 0.1766, 0.7186], ["O", 0.3154, 0.871, 0.7085], ["O", 0.9279, 0.3194, 0.8192], ["Hf", 0.6435, 0.4621, 0.8769], ["O", 0.2008, 0.5314, 0.7096], ["Al", 0.0479, 0.1758, 0.7632], ["Al", 0.8089, 0.9779, 0.6754], ["Al", 0.9765, 0.8085, 0.943], ["O", 0.8212, 0.6287, 0.8607], ["O", 0.1737, 0.9024, 0.762], ["O", 0.5427, 0.9916, 0.8572], ["O", 0.4954, 0.7768, 0.9079], ["O", 0.6759, 0.1775, 0.8019], ["O", 0.7836, 0.7642, 0.8187], ["O", 0.3752, 0.9245, 0.916], ["O", 0.9545, 0.9513, 0.9593], ["O", 0.3391, 0.2158, 0.6619], ["Al", 0.8922, 0.0377, 0.9361], ["O", 0.8342, 0.4904, 0.9103], ["O", 0.1716, 0.3558, 0.6613], ["O", 0.292, 0.7178, 0.7537], ["O", 0.7024, 0.3149, 0.8596], ["Al", 0.163, 0.8961, 0.8018], ["O", 0.4804, 0.7217, 0.71], ["O", 0.8155, 0.5132, 0.7174], ["O", 0.6493, 0.6443, 0.7156], ["O", 0.0065, 0.5456, 0.8577], ["O", 0.9457, 0.7905, 0.9048], ["Al", 0.555, 0.163, 0.7417], ["O", 0.4922, 0.4042, 0.8485], ["O", 0.8208, 0.6405, 0.7644], ["O", 0.1257, 0.8299, 0.9604], ["O", 0.4294, 0.1539, 0.7161], ["Al", 0.8235, 0.1494, 0.801], ["O", 0.9176, 0.4072, 0.7607], ["O", 0.5074, 0.9917, 0.9617], ["O", 0.1183, 0.6795, 0.9113], ["O", 0.826, 0.6557, 0.959], ["Al", 0.881, 0.2675, 0.732], ["O", 0.2348, 0.3221, 0.9616], ["O", 0.4817, 0.5201, 0.6621], ["O", 0.3101, 0.7341, 0.8639], ["Al", 0.447, 0.8331, 0.9407], ["O", 0.3409, 0.7047, 0.6622], ["O", 0.0256, 0.7288, 0.8104], ["O", 0.4193, 0.1445, 0.8794], ["O", 0.0264, 0.523, 0.6604], ["O", 0.92, 0.0063, 0.8583], ["Al", 0.033, 0.8758, 0.6796], ["O", 0.505, 0.0653, 0.6643], ["Hf", 0.5081, 0.9824, 0.8103], ["Al", 0.3375, 0.0185, 0.6857], ["O", 0.3018, 0.6803, 0.958], ["Al", 0.3298, 0.3622, 0.6743], ["Al", 0.4161, 0.3384, 0.937], ["Al", 0.8869, 0.3691, 0.8535], ["O", 0.7147, 0.3471, 0.96], ["Al", 0.0773, 0.4195, 0.6835], ["O", 0.701, 0.9799, 0.8112], ["O", 0.1709, 0.0382, 0.8206], ["O", 0.1523, 0.2213, 0.8544], ["Al", 0.8122, 0.6661, 0.7263], ["Hf", 0.8034, 0.8005, 0.8714], ["O", 0.3238, 0.3601, 0.713], ["Al", 0.5405, 0.6748, 0.742], ["Al", 0.081, 0.961, 0.7397], ["O", 0.6749, 0.8168, 0.6598], ["O", 0.1734, 0.5829, 0.8071], ["O", 0.6567, 0.6372, 0.9015], ["Hf", 0.3418, 0.2076, 0.8487], ["O", 0.6575, 0.8029, 0.7661], ["O", 0.7626, 0.4691, 0.8042], ["O", 0.6403, 0.1666, 0.9138], ["Al", 0.6484, 0.8034, 0.812], ["Al", 0.3097, 0.8771, 0.7482], ["O", 0.0471, 0.2664, 0.7256], ["O", 0.4691, 0.0098, 0.7636], ["Al", 0.1559, 0.6958, 0.8365], ["Al", 0.3215, 0.7128, 0.7007], ["Al", 0.7056, 0.4899, 0.9412], ["O", 0.4689, 0.7654, 0.8066], ["O", 0.8891, 0.6723, 0.6638], ["Al", 0.6292, 0.7529, 0.9233], ["O", 0.1269, 0.8072, 0.8644], ["Al", 0.2493, 0.815, 0.8899], ["Al", 0.1717, 0.3216, 0.926], ["O", 0.9607, 0.9735, 0.6615], ["O", 0.9032, 0.3474, 0.6961], ["Al", 0.9762, 0.6568, 0.885], ["O", 0.5692, 0.3727, 0.9159], ["O", 0.8526, 0.1586, 0.9555], ["O", 0.0333, 0.1549, 0.9141], ["O", 0.3929, 0.1759, 0.9547], ["Al", 0.9992, 0.1732, 0.877], ["O", 0.1861, 0.9015, 0.6602], ["O", 0.9816, 0.1316, 0.801], ["O", 0.6161, 0.3177, 0.7621], ["Al", 0.0458, 0.0811, 0.8294], ["Al", 0.8452, 0.6552, 0.8055], ["Al", 0.57, 0.6781, 0.6838], ["O", 0.2947, 0.8652, 0.8139], ["Al", 0.7921, 0.4652, 0.7599], ["Al", 0.0388, 0.4305, 0.791], ["O", 0.6184, 0.7794, 0.8543], ["Al", 0.8673, 0.4941, 0.6809], ["O", 0.1987, 0.1558, 0.7545], ["O", 0.7849, 0.115, 0.6599], ["Hf", 0.8536, 0.3272, 0.9286], ["Al", 0.6881, 0.1875, 0.6793], ["Al", 0.2256, 0.4242, 0.7373], ["O", 0.3191, 0.3482, 0.908], ["O", 0.8336, 0.1333, 0.7605], ["Al", 0.1364, 0.584, 0.9391], ["O", 0.7794, 0.9085, 0.9113], ["O", 0.9866, 0.4913, 0.9612], ["O", 0.5423, 0.4824, 0.9598], ["O", 0.9504, 0.9826, 0.7552], ["O", 0.8996, 0.2593, 0.8813], ["O", 0.1383, 0.3679, 0.7731], ["Al", 0.6193, 0.2985, 0.803], ["O", 0.9649, 0.8139, 0.7153], ["Al", 0.4758, 0.0924, 0.9345]]}, "definitions": "The barrier for holes is the channel's valence edge less the insulator's, and that for electrons is the insulator's conduction edge less the channel's. By our own rule, the glass's valence edge passes over one filled level for every 20 anions, which in oxides usually puts it 0.2 to 0.7 eV under the highest, and with nitrogen can put it further. Its conduction edge passes over up to as many empty levels that are spread over fewer than ten atoms.", "run_times": ["r²SCAN and HSE06 on the channel's crystal (4 atoms): 11 s on 16 vCPUs (Intel Xeon).", "melt, quench and vibrations of the glass with PET-MAD, 6 runs (120 atoms): 1,011 to 3,952 s each on 4 vCPUs (AMD EPYC, Intel Xeon).", "r²SCAN relaxation of the glass in the DFT code, 6 runs (120 atoms): 106 to 282 s each on 16 vCPUs (AMD EPYC, Intel Xeon).", "levels of the glass in the DFT code, once with HSE06 and twice with dielectric-dependent PBE0, 6 runs (120 atoms): 231 to 403 s each on 16 vCPUs (AMD EPYC, Intel Xeon).", "melt and quench of the insulator on the channel with PET-MAD, 10 runs (302 atoms): 782 to 4,257 s each on 16 vCPUs (AMD EPYC, Intel Xeon).", "r²SCAN relaxation of the stack in the DFT code, 10 runs (392 atoms): 305 to 552 s each on 16 vCPUs (AMD EPYC, Intel Xeon)."]}